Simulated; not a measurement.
{"formula": "EuTiF6", "space_group": "Fm-3m", "property": "band gap", "method": {"name": "HSE06, without phonons or spin–orbit coupling", "program": "our DFT code", "known_error": "In our tests on three rock-salt chalcogenides of divalent europium, HSE06's gap was 1 to 1.5 eV narrower than the measured one, and we have no test on its other compounds."}, "notes": ["With divalent europium this gap depends on the code: VASP's is usually about 0.3 eV narrower than our DFT code's.", "HSE06 with spin–orbit coupling isn't set up here for magnets.", "The remaining notes are on the crystal's structure and ground state.", "r²SCAN can make the volume of a compound of divalent Eu 5% too small.", "r²SCAN puts europium's filled 4f states too high, so the real gap may be much wider than r²SCAN's.", "r²SCAN can choose the wrong magnetic order, or give one to a crystal that really has none."], "values": {"band_gap_eV": 0.82, "gap_type": "direct", "valence_top_at": "Γ", "conduction_bottom_at": "Γ", "least_direct_gap_eV": 0.82, "band_gap_with_spin_orbit_eV": null}, "structure": {"cell": {"a": 8.5}, "sites": [["Eu", "4a", 0, 0, 0], ["Ti", "4b", 0.5, 0.5, 0.5], ["F", "24e", 0.2772, 0, 0]], "relaxed_in": "r²SCAN", "starting_structure": "a calculated one, made by putting other elements into a structure from the Materials Project or the Crystallography Open Database and relaxing it with the learned potential PET-OMat"}, "ground_state": {"method": "r²SCAN", "program": "our DFT code", "energy_above_hull_meV_per_atom": 6, "band_gap_eV": 0.18, "magnetic_order": "ferromagnetic"}, "notes_on_the_results": {"notes": ["Both edges belong to the majority spin."]}, "run_times": {"this_property": ["Our DFT code, HSE06 single point with band energies, 2 runs (8 atoms, 4×4×4 k-mesh, spin-polarised): 13 s (bands at 2 k-points) and 16 s (bands at 1 k-point) on 16 vCPUs.", "Our DFT code, PBEsol+U single point (8 atoms, 16 k-points, spin-polarised): 6 s on 4 vCPUs (Intel Xeon).", "Our DFT code, HSE06 single point (8 atoms, 4×4×4 k-mesh, spin-polarised): 8 s on 16 vCPUs (AMD EPYC).", "Together these used 10 vCPU-minutes."]}}